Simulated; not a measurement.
{"formula": "Sr2PdSn8", "space_group": "P4/mmm", "property": "Bader charges", "method": {"name": "r²SCAN, with Bader's analysis of the density", "program": "our DFT code", "known_error": "In our tests on over 100 crystals, our DFT code's and VASP's mean charges of an element differed by 0.01 e in the median, and by about 0.3 e at most, in perchlorates, where our DFT code's match a calculation with all the electrons."}, "notes": ["Sites are numbered by element in the order of the structure's list, and are given only where an element's atoms differ by 0.05 e or more.", "A Bader charge is not an oxidation state: in a salt it's usually smaller, and in an alloy it also counts how the atoms share the space.", "Our own script averages the atoms' charges, and gives any maximum of the density on a bond between two like atoms of a non-metal or metalloid to those atoms.", "Electrons between the atoms, as in an electride, count as an atom's unless the density has a maximum there.", "The values leave out spin–orbit coupling.", "The remaining notes are on the crystal's structure and ground state.", "r²SCAN puts grey tin, the reference for Sn, about 0.1 eV per atom too far below white tin, the metal (against the real difference in Mehl et al., arXiv:2010.07168). So a metal's formation energy can be about 0.1 eV too high for each Sn atom, as our fit to measured intermetallics also finds, with a wide scatter. That changes its energy above the hull only where elemental Sn is a competing phase."], "values": {"mean_charges_e": {"Sr": 1.3, "Pd": -0.71, "Sn": -0.24}, "charges_of_unlike_sites_e": {"Sn1": -0.46, "Sn2": -0.38, "Sn3": -0.05}, "mean_basin_volumes_Å3": {"Sr": 18.7, "Pd": 21.0, "Sn": 29.7}}, "structure": {"cell": {"a": 4.836, "c": 12.653}, "sites": [["Sr", "2g", 0, 0, 0.3089], ["Pd", "1a", 0, 0, 0], ["Sn", "2e", 0, 0.5, 0.5], ["Sn", "2h", 0.5, 0.5, 0.3082], ["Sn", "4i", 0, 0.5, 0.1201]], "relaxed_in": "r²SCAN", "starting_structure": "a calculated one from the Alexandria database"}, "ground_state": {"method": "r²SCAN", "program": "our DFT code", "energy_above_hull_meV_per_atom": 105, "magnetic_order": "none"}, "run_times": {"this_property": ["Our DFT code, r²SCAN single point with Bader charges (11 atoms, 300 k-points): 32 s on 4 vCPUs (AMD EPYC)."]}}